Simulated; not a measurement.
{"material": "amorphous Al₀.₅Ta₀.₅O₁.₂₂N₀.₅₂ on 4H-SiC", "family": "amorphous insulators on GaN and silicon carbide", "design": {"channel": "4H-SiC", "host": "Al", "guest": "Ta", "share": 0.5, "nitrogen": 0.3}, "what": "one periodic stack of amorphous Al₀.₅Ta₀.₅O₁.₂₂N₀.₅₂ and 4H-SiC(0001), with two interfaces", "formula": "Al20Ta20C120H24N24O56Si120", "method": "Quenched from the melt with the learned potential PET-MAD, and partly relaxed in r²SCAN with the channel's inner planes held. The barriers use this stack's line-up, HSE06 edges for the channel, and dielectric-dependent PBE0 edges for the vibrating glass. The channel is two mirrored halves, whose backs are capped with hydrogen and face each other across a gap.", "check_against_measurements": {"summary": "Barriers for holes were compared with 18 photoemission values from three groups, mostly of simple oxides on GaN. A change of insulator within one group's values was 0.63 eV off, against 1.03 eV for predicting no change, but among the metal oxides alone it was hardly better than predicting no change. Barriers for electrons failed the same check (1.6 eV off, no better than no change), and oxynitrides, the interface's own dipole and the other properties are unchecked.", "properties": {"barrier for holes": {"bar": "missed, with an error in a change of 0.63 eV, where 0.5 was allowed and predicting no change gives 1.03", "least_change_taken_as_resolved": "0.65 eV"}}, "failed": {"barrier for electrons": "an error in a change of 1.63 eV, against a bar of 0.50 and 1.60 for predicting no change"}}, "known_limit": "Against 12 measured cases on GaN and SiC, ten of this method's conduction edges were within about 0.8 eV, as often high as low. MgO's was about 3 eV too low, and that of an oxide of Al and Ti 1.5 eV too high. So a change in the barrier for electrons between insulators was no better than predicting none.", "caveats": ["By our own rule, a cell is partly crystallised if its cations' strongest Bragg peak is over half a perfect crystal's. Glassy ones have 0.15 to 0.4 of it, and some lie between.", "The hybrid's gaps of these glasses can miss those of real films by about 2 eV either way. Silica's is 9.9 eV against a measured 8.9 (Afanas'ev and Stesmans, 2000), and MgO's barriers on GaN are 2.3 eV for holes and 0.1 for electrons, against a measured 1.2 and 2.8 (Supardan and colleagues, 2019)."], "against_photoemission": "This very pair wasn't compared. In the check's Al₂O₃ on 4H-SiC, the insulator's conduction edge over the channel's valence edge is 0.82 eV below one group's measured value, and the barrier for holes is 0.71 eV above one group's measured value. In the check's Al₂Hf₂O₇ on 4H-SiC, the insulator's conduction edge over the channel's valence edge is 0.24 eV below one group's measured value, and the barrier for holes is 1.01 eV above one group's measured value. Nitrogen moves the valence edge, and this design may miss by another amount.", "quench_ps": 13.8, "partly_crystallised": false, "strongest_bragg_peak_of_the_cations": 0.18, "barriers_ev": {"electrons": 0.122, "holes": 1.22}, "r2scan_gap_at_one_k_point_ev": 2.153, "largest_force_left_ev_angstrom": 0.277, "structure_from_learned_potential": {"lattice_angstrom": [[9.228, 5.328, 0.0], [-9.228, 5.328, 0.0], [0.0, 0.0, 45.611]], "sites_fractional": [["Si", 0.0006, 0.5037, 0.6006], ["Si", 0.1662, 0.8335, 0.6], ["Si", 0.0014, 0.0025, 0.6008], ["Si", 0.1676, 0.3384, 0.6015], ["Si", 0.3338, 0.6683, 0.6008], ["Si", 0.332, 0.1709, 0.6006], ["Si", 0.4958, 0.4999, 0.601], ["Si", 0.6676, 0.8366, 0.6005], ["Si", 0.4994, 0.0031, 0.6022], ["Si", 0.6629, 0.3344, 0.6002], ["Si", 0.8302, 0.6697, 0.6025], ["Si", 0.8332, 0.1694, 0.6023], ["C", 0.1677, 0.6686, 0.5869], ["C", 0.3322, 0.002, 0.5874], ["C", 0.1659, 0.1703, 0.587], ["C", 0.3343, 0.5037, 0.5866], ["C", 0.5002, 0.8365, 0.5879], ["C", 0.4981, 0.3356, 0.5866], ["C", 0.6645, 0.6671, 0.5878], ["C", 0.8341, 0.0026, 0.5875], ["C", 0.6655, 0.1683, 0.5877], ["C", 0.8322, 0.5028, 0.5877], ["C", 0.9981, 0.8324, 0.5875], ["C", 0.9994, 0.3364, 0.5877], ["Si", 0.1668, 0.6668, 0.5455], ["Si", 0.3332, 0.0004, 0.5458], ["Si", 0.1664, 0.1674, 0.5458], ["Si", 0.3337, 0.5006, 0.5456], ["Si", 0.5, 0.834, 0.546], ["Si", 0.4994, 0.3337, 0.5454], ["Si", 0.6663, 0.6664, 0.5459], ["Si", 0.8336, 0.0008, 0.546], ["Si", 0.6665, 0.1668, 0.5461], ["Si", 0.8332, 0.5007, 0.5459], ["Si", 0.9993, 0.8327, 0.5458], ["Si", 0.9997, 0.3336, 0.5461], ["C", 0.1667, 0.5, 0.5319], ["C", 0.3333, 0.8333, 0.5319], ["C", 0.1667, 1.0, 0.5319], ["C", 0.3333, 0.3333, 0.5319], ["C", 0.5, 0.6667, 0.5319], ["C", 0.5, 0.1667, 0.5319], ["C", 0.6667, 0.5, 0.5319], ["C", 0.8333, 0.8333, 0.5319], ["C", 0.6667, 1.0, 0.5319], ["C", 0.8333, 0.3333, 0.5319], ["C", 0.0, 0.6667, 0.5319], ["C", 0.0, 0.1667, 0.5319], ["Si", 0.1667, 0.5, 0.4904], ["Si", 0.3333, 0.8333, 0.4904], ["Si", 0.1667, 1.0, 0.4904], ["Si", 0.3333, 0.3333, 0.4904], ["Si", 0.5, 0.6667, 0.4904], ["Si", 0.5, 0.1667, 0.4904], ["Si", 0.6667, 0.5, 0.4904], ["Si", 0.8333, 0.8333, 0.4904], ["Si", 0.6667, 1.0, 0.4904], ["Si", 0.8333, 0.3333, 0.4904], ["Si", 0.0, 0.6667, 0.4904], ["Si", 0.0, 0.1667, 0.4904], ["C", 0.1667, 0.6667, 0.4766], ["C", 0.3333, 0.0, 0.4766], ["C", 0.1667, 0.1667, 0.4766], ["C", 0.3333, 0.5, 0.4766], ["C", 0.5, 0.8333, 0.4766], ["C", 0.5, 0.3333, 0.4766], ["C", 0.6667, 0.6667, 0.4766], ["C", 0.8333, 0.0, 0.4766], ["C", 0.6667, 0.1667, 0.4766], ["C", 0.8333, 0.5, 0.4766], ["C", 0.0, 0.8333, 0.4766], ["C", 0.0, 0.3333, 0.4766], ["Si", 0.1667, 0.6667, 0.4352], ["Si", 0.3333, 0.0, 0.4352], ["Si", 0.1667, 0.1667, 0.4352], ["Si", 0.3333, 0.5, 0.4352], ["Si", 0.5, 0.8333, 0.4352], ["Si", 0.5, 0.3333, 0.4352], ["Si", 0.6667, 0.6667, 0.4352], ["Si", 0.8333, 0.0, 0.4352], ["Si", 0.6667, 0.1667, 0.4352], ["Si", 0.8333, 0.5, 0.4352], ["Si", 0.0, 0.8333, 0.4352], ["Si", 0.0, 0.3333, 0.4352], ["C", 1.0, 0.5, 0.4215], ["C", 0.1667, 0.8333, 0.4215], ["C", 0.0, 0.0, 0.4215], ["C", 0.1667, 0.3333, 0.4215], ["C", 0.3333, 0.6667, 0.4215], ["C", 0.3333, 0.1667, 0.4215], ["C", 0.5, 0.5, 0.4215], ["C", 0.6667, 0.8333, 0.4215], ["C", 0.5, 1.0, 0.4215], ["C", 0.6667, 0.3333, 0.4215], ["C", 0.8333, 0.6667, 0.4215], ["C", 0.8333, 0.1667, 0.4215], ["Si", 1.0, 0.5, 0.38], ["Si", 0.1667, 0.8333, 0.38], ["Si", 0.0, 0.0, 0.38], ["Si", 0.1667, 0.3333, 0.38], ["Si", 0.3333, 0.6667, 0.38], ["Si", 0.3333, 0.1667, 0.38], ["Si", 0.5, 0.5, 0.38], ["Si", 0.6667, 0.8333, 0.38], ["Si", 0.5, 1.0, 0.38], ["Si", 0.6667, 0.3333, 0.38], ["Si", 0.8333, 0.6667, 0.38], ["Si", 0.8333, 0.1667, 0.38], ["C", 0.1667, 0.6667, 0.3662], ["C", 0.3333, 0.0, 0.3662], ["C", 0.1667, 0.1667, 0.3662], ["C", 0.3333, 0.5, 0.3662], ["C", 0.5, 0.8333, 0.3662], ["C", 0.5, 0.3333, 0.3662], ["C", 0.6667, 0.6667, 0.3662], ["C", 0.8333, 0.0, 0.3662], ["C", 0.6667, 0.1667, 0.3662], ["C", 0.8333, 0.5, 0.3662], ["C", 0.0, 0.8333, 0.3662], ["C", 0.0, 0.3333, 0.3662], ["H", 0.1667, 0.6667, 0.3427], ["H", 0.3333, 0.0, 0.3427], ["H", 0.1667, 0.1667, 0.3427], ["H", 0.3333, 0.5, 0.3427], ["H", 0.5, 0.8333, 0.3427], ["H", 0.5, 0.3333, 0.3427], ["H", 0.6667, 0.6667, 0.3427], ["H", 0.8333, 0.0, 0.3427], ["H", 0.6667, 0.1667, 0.3427], ["H", 0.8333, 0.5, 0.3427], ["H", 0.0, 0.8333, 0.3427], ["H", 0.0, 0.3333, 0.3427], ["Si", 0.0006, 0.5036, 0.0001], ["Si", 0.1703, 0.8374, 0.0008], ["Si", 0.9995, 0.0005, 0.9993], ["Si", 0.1673, 0.3359, 0.9955], ["Si", 0.332, 0.668, 0.9993], ["Si", 0.3356, 0.1694, 0.9996], ["Si", 0.5008, 0.5058, 0.999], ["Si", 0.6684, 0.8353, 0.0002], ["Si", 0.5048, 0.0031, 0.9977], ["Si", 0.6673, 0.3359, 0.0023], ["Si", 0.8325, 0.6674, 0.0024], ["Si", 0.8345, 0.168, 0.0011], ["C", 0.1672, 0.6687, 0.0141], ["C", 0.3371, 0.0028, 0.0134], ["C", 0.1666, 0.1691, 0.0118], ["C", 0.3307, 0.4997, 0.0125], ["C", 0.5006, 0.8349, 0.013], ["C", 0.5008, 0.3378, 0.0138], ["C", 0.6677, 0.6691, 0.0146], ["C", 0.8347, 0.0011, 0.0144], ["C", 0.6684, 0.1693, 0.0143], ["C", 0.8342, 0.5018, 0.0146], ["C", 0.0012, 0.8354, 0.0136], ["C", 0.0031, 0.3367, 0.0125], ["Si", 0.1672, 0.6669, 0.0553], ["Si", 0.3345, 0.0004, 0.0548], ["Si", 0.1666, 0.1677, 0.0542], ["Si", 0.3321, 0.4992, 0.0544], ["Si", 0.4999, 0.8337, 0.0546], ["Si", 0.4997, 0.3342, 0.0551], ["Si", 0.6663, 0.667, 0.0556], ["Si", 0.8336, 1.0, 0.0554], ["Si", 0.6665, 0.1665, 0.0554], ["Si", 0.8335, 0.5001, 0.0559], ["Si", 0.0004, 0.8343, 0.0554], ["Si", 0.0016, 0.3342, 0.0546], ["C", 0.1667, 0.5, 0.0689], ["C", 0.3333, 0.8333, 0.0689], ["C", 0.1667, 1.0, 0.0689], ["C", 0.3333, 0.3333, 0.0689], ["C", 0.5, 0.6667, 0.0689], ["C", 0.5, 0.1667, 0.0689], ["C", 0.6667, 0.5, 0.0689], ["C", 0.8333, 0.8333, 0.0689], ["C", 0.6667, 1.0, 0.0689], ["C", 0.8333, 0.3333, 0.0689], ["C", 0.0, 0.6667, 0.0689], ["C", 0.0, 0.1667, 0.0689], ["Si", 0.1667, 0.5, 0.1104], ["Si", 0.3333, 0.8333, 0.1104], ["Si", 0.1667, 1.0, 0.1104], ["Si", 0.3333, 0.3333, 0.1104], ["Si", 0.5, 0.6667, 0.1104], ["Si", 0.5, 0.1667, 0.1104], ["Si", 0.6667, 0.5, 0.1104], ["Si", 0.8333, 0.8333, 0.1104], ["Si", 0.6667, 1.0, 0.1104], ["Si", 0.8333, 0.3333, 0.1104], ["Si", 0.0, 0.6667, 0.1104], ["Si", 0.0, 0.1667, 0.1104], ["C", 0.1667, 0.6667, 0.1242], ["C", 0.3333, 0.0, 0.1242], ["C", 0.1667, 0.1667, 0.1242], ["C", 0.3333, 0.5, 0.1242], ["C", 0.5, 0.8333, 0.1242], ["C", 0.5, 0.3333, 0.1242], ["C", 0.6667, 0.6667, 0.1242], ["C", 0.8333, 0.0, 0.1242], ["C", 0.6667, 0.1667, 0.1242], ["C", 0.8333, 0.5, 0.1242], ["C", 0.0, 0.8333, 0.1242], ["C", 0.0, 0.3333, 0.1242], ["Si", 0.1667, 0.6667, 0.1656], ["Si", 0.3333, 0.0, 0.1656], ["Si", 0.1667, 0.1667, 0.1656], ["Si", 0.3333, 0.5, 0.1656], ["Si", 0.5, 0.8333, 0.1656], ["Si", 0.5, 0.3333, 0.1656], ["Si", 0.6667, 0.6667, 0.1656], ["Si", 0.8333, 0.0, 0.1656], ["Si", 0.6667, 0.1667, 0.1656], ["Si", 0.8333, 0.5, 0.1656], ["Si", 0.0, 0.8333, 0.1656], ["Si", 0.0, 0.3333, 0.1656], ["C", 1.0, 0.5, 0.1793], ["C", 0.1667, 0.8333, 0.1793], ["C", 0.0, 0.0, 0.1793], ["C", 0.1667, 0.3333, 0.1793], ["C", 0.3333, 0.6667, 0.1793], ["C", 0.3333, 0.1667, 0.1793], ["C", 0.5, 0.5, 0.1793], ["C", 0.6667, 0.8333, 0.1793], ["C", 0.5, 1.0, 0.1793], ["C", 0.6667, 0.3333, 0.1793], ["C", 0.8333, 0.6667, 0.1793], ["C", 0.8333, 0.1667, 0.1793], ["Si", 1.0, 0.5, 0.2208], ["Si", 0.1667, 0.8333, 0.2208], ["Si", 0.0, 0.0, 0.2208], ["Si", 0.1667, 0.3333, 0.2208], ["Si", 0.3333, 0.6667, 0.2208], ["Si", 0.3333, 0.1667, 0.2208], ["Si", 0.5, 0.5, 0.2208], ["Si", 0.6667, 0.8333, 0.2208], ["Si", 0.5, 1.0, 0.2208], ["Si", 0.6667, 0.3333, 0.2208], ["Si", 0.8333, 0.6667, 0.2208], ["Si", 0.8333, 0.1667, 0.2208], ["C", 0.1667, 0.6667, 0.2346], ["C", 0.3333, 0.0, 0.2346], ["C", 0.1667, 0.1667, 0.2346], ["C", 0.3333, 0.5, 0.2346], ["C", 0.5, 0.8333, 0.2346], ["C", 0.5, 0.3333, 0.2346], ["C", 0.6667, 0.6667, 0.2346], ["C", 0.8333, 0.0, 0.2346], ["C", 0.6667, 0.1667, 0.2346], ["C", 0.8333, 0.5, 0.2346], ["C", 0.0, 0.8333, 0.2346], ["C", 0.0, 0.3333, 0.2346], ["H", 0.1667, 0.6667, 0.2581], ["H", 0.3333, 0.0, 0.2581], ["H", 0.1667, 0.1667, 0.2581], ["H", 0.3333, 0.5, 0.2581], ["H", 0.5, 0.8333, 0.2581], ["H", 0.5, 0.3333, 0.2581], ["H", 0.6667, 0.6667, 0.2581], ["H", 0.8333, 0.0, 0.2581], ["H", 0.6667, 0.1667, 0.2581], ["H", 0.8333, 0.5, 0.2581], ["H", 0.0, 0.8333, 0.2581], ["H", 0.0, 0.3333, 0.2581], ["O", 0.015, 0.1032, 0.7375], ["O", 0.6316, 0.8839, 0.7406], ["O", 0.0315, 0.6503, 0.6859], ["Al", 0.5191, 0.7083, 0.726], ["N", 0.6041, 0.6597, 0.8609], ["N", 0.1511, 0.1575, 0.8334], ["Ta", 0.4939, 0.3421, 0.6653], ["Al", 0.8175, 0.4999, 0.9478], ["N", 0.6767, 0.4583, 0.6898], ["Ta", 0.2285, 0.3969, 0.9109], ["Ta", 0.73, 0.7676, 0.6698], ["N", 0.9813, 0.9862, 0.9607], ["Al", 0.9814, 0.6977, 0.7196], ["Al", 0.1905, 0.6891, 0.661], ["N", 0.2721, 0.0276, 0.8763], ["O", 0.4844, 0.5652, 0.7503], ["O", 0.9664, 0.3904, 0.7908], ["Al", 0.8235, 0.8113, 0.9476], ["Ta", 0.4506, 0.4638, 0.8451], ["Ta", 0.9728, 0.5265, 0.8831], ["N", 0.3375, 0.175, 0.6387], ["O", 0.8416, 0.079, 0.8515], ["O", 0.3942, 0.7572, 0.8615], ["Al", 0.4937, 0.6762, 0.9454], ["O", 0.9092, 0.0858, 0.7923], ["Al", 0.0481, 0.4796, 0.7071], ["O", 0.1175, 0.707, 0.9052], ["N", 0.1334, 0.4175, 0.7359], ["O", 0.6731, 0.8293, 0.6363], ["O", 0.1694, 0.8303, 0.9646], ["O", 0.1405, 0.8021, 0.7414], ["Ta", 0.1616, 0.6741, 0.9434], ["O", 0.3403, 0.3729, 0.6864], ["Al", 0.7543, 0.39, 0.719], ["O", 0.5238, 0.2368, 0.9141], ["O", 0.4282, 0.1846, 0.7947], ["O", 0.8297, 0.5194, 0.9104], ["O", 0.447, 0.1588, 0.6883], ["O", 0.8773, 0.7774, 0.7109], ["O", 0.2568, 0.8612, 0.8074], ["O", 0.6403, 0.0976, 0.7844], ["O", 0.4952, 0.0014, 0.6376], ["O", 0.0037, 0.5278, 0.6368], ["O", 0.8385, 0.1579, 0.9654], ["O", 0.1973, 0.5475, 0.6823], ["Ta", 0.6383, 0.0603, 0.7449], ["Ta", 0.3087, 0.5186, 0.7678], ["Al", 0.4421, 0.1687, 0.728], ["N", 0.0204, 0.9941, 0.6378], ["O", 0.29, 0.4225, 0.8695], ["N", 0.6706, 0.8313, 0.9622], ["Ta", 0.4751, 0.1661, 0.8766], ["O", 0.819, 0.7783, 0.9103], ["Al", 0.3056, 0.4941, 0.6603], ["O", 0.8383, 0.197, 0.7366], ["N", 0.5286, 0.027, 0.9606], ["O", 0.5049, 0.5304, 0.9641], ["O", 0.9227, 0.5229, 0.7333], ["O", 0.3557, 0.1754, 0.9646], ["O", 0.3212, 0.6594, 0.6371], ["N", 0.308, 0.6258, 0.8004], ["Al", 0.3012, 0.82, 0.7249], ["Ta", 0.2689, 0.7201, 0.8299], ["O", 0.1828, 0.3592, 0.6362], ["O", 0.6702, 0.3445, 0.9652], ["Ta", 0.9858, 0.1448, 0.9399], ["O", 0.6418, 0.0689, 0.6948], ["N", 0.1047, 0.184, 0.9031], ["O", 0.4788, 0.4875, 0.638], ["O", 0.1146, 0.4793, 0.9084], ["Al", 0.6069, 0.2482, 0.7849], ["O", 0.1338, 0.0318, 0.6961], ["Ta", 0.9806, 0.2459, 0.7679], ["O", 0.5439, 0.8291, 0.9158], ["Ta", 0.1199, 0.0611, 0.8702], ["N", 0.8327, 0.1673, 0.6395], ["N", 0.1874, 0.2997, 0.7728], ["O", 0.8518, 0.5815, 0.855], ["Ta", 0.8021, 0.7192, 0.8712], ["N", 0.1512, 0.3205, 0.9561], ["O", 0.1734, 0.832, 0.6375], ["Al", 0.9378, 0.0432, 0.8275], ["N", 0.5062, 0.3331, 0.8548], ["O", 0.13, 0.0032, 0.7814], ["O", 0.0457, 0.2427, 0.6892], ["O", 0.3996, 0.4277, 0.8052], ["N", 0.654, 0.349, 0.638], ["Ta", 0.1862, 0.2716, 0.7204], ["N", 0.9403, 0.8935, 0.8527], ["Al", 0.648, 0.9772, 0.9402], ["Ta", 0.9201, 0.5168, 0.8125], ["O", 0.8006, 0.0841, 0.9149], ["O", 0.5979, 0.0915, 0.8709], ["O", 0.3208, 0.2215, 0.7372], ["O", 0.3462, 0.693, 0.7367], ["O", 0.8756, 0.3306, 0.8777], ["Al", 0.482, 0.0149, 0.6746], ["N", 0.9906, 0.5209, 0.9623], ["O", 0.4259, 0.9953, 0.7368], ["O", 0.8293, 0.9649, 0.6872], ["O", 0.4229, 0.5663, 0.9126], ["N", 0.0753, 0.5774, 0.8433], ["Ta", 0.8458, 0.1612, 0.6786], ["N", 0.6218, 0.2654, 0.7439], ["O", 0.9725, 0.6799, 0.7907], ["N", 0.8157, 0.6652, 0.6415], ["O", 0.8253, 0.6601, 0.9651], ["N", 0.3259, 0.6683, 0.9611], ["N", 0.5564, 0.6811, 0.6883], ["Al", 0.7782, 0.1394, 0.8782], ["Ta", 0.1748, 0.0071, 0.6568], ["Al", 0.1325, 0.8427, 0.7804], ["O", 0.7233, 0.3914, 0.8075], ["Al", 0.5065, 0.1791, 0.9494], ["O", 0.8677, 0.36, 0.6898], ["Ta", 0.8223, 0.5027, 0.6585], ["Al", 0.4975, 0.7192, 0.8851], ["O", 0.3198, 0.8504, 0.6859], ["Ta", 0.2562, 0.189, 0.7961], ["Al", 0.9597, 0.9665, 0.7118]]}, "structure_after_r2scan": {"lattice_angstrom": [[9.228, 5.328, 0.0], [-9.228, 5.328, 0.0], [0.0, 0.0, 45.611]], "sites_fractional": [["Si", 0.9992, 0.4998, 0.6004], ["Si", 0.1662, 0.83, 0.5998], ["Si", 0.0017, 0.9988, 0.6007], ["Si", 0.167, 0.3349, 0.602], ["Si", 0.3315, 0.6636, 0.6013], ["Si", 0.3315, 0.1665, 0.6004], ["Si", 0.4942, 0.4948, 0.6011], ["Si", 0.6644, 0.8321, 0.5998], ["Si", 0.4983, 0.9987, 0.6019], ["Si", 0.6626, 0.3314, 0.6003], ["Si", 0.8286, 0.666, 0.6019], ["Si", 0.8326, 0.1643, 0.6018], ["C", 0.1666, 0.6651, 0.5869], ["C", 0.3318, 0.9986, 0.5872], ["C", 0.1655, 0.1677, 0.5871], ["C", 0.3331, 0.5001, 0.5869], ["C", 0.4977, 0.8322, 0.5877], ["C", 0.4975, 0.3322, 0.5866], ["C", 0.6624, 0.6634, 0.5876], ["C", 0.8331, 0.9979, 0.5874], ["C", 0.6652, 0.1651, 0.5878], ["C", 0.8315, 0.4999, 0.5875], ["C", 0.9978, 0.8292, 0.5873], ["C", 0.9987, 0.3327, 0.5879], ["Si", 0.1668, 0.6663, 0.5455], ["Si", 0.3331, 0.9998, 0.5457], ["Si", 0.1665, 0.1671, 0.5459], ["Si", 0.3336, 0.5001, 0.5458], ["Si", 0.4993, 0.833, 0.5459], ["Si", 0.4992, 0.3331, 0.5454], ["Si", 0.6657, 0.6656, 0.5458], ["Si", 0.8336, 0.9999, 0.5458], ["Si", 0.6664, 0.1663, 0.5461], ["Si", 0.8331, 0.5002, 0.5458], ["Si", 0.9993, 0.8321, 0.5458], ["Si", 0.9997, 0.333, 0.5461], ["C", 0.1667, 0.5, 0.5319], ["C", 0.3333, 0.8333, 0.5319], ["C", 0.1667, 1.0, 0.5319], ["C", 0.3333, 0.3333, 0.5319], ["C", 0.5, 0.6667, 0.5319], ["C", 0.5, 0.1667, 0.5319], ["C", 0.6667, 0.5, 0.5319], ["C", 0.8333, 0.8333, 0.5319], ["C", 0.6667, 1.0, 0.5319], ["C", 0.8333, 0.3333, 0.5319], ["C", 0.0, 0.6667, 0.5319], ["C", 0.0, 0.1667, 0.5319], ["Si", 0.1667, 0.5, 0.4904], ["Si", 0.3333, 0.8333, 0.4904], ["Si", 0.1667, 1.0, 0.4904], ["Si", 0.3333, 0.3333, 0.4904], ["Si", 0.5, 0.6667, 0.4904], ["Si", 0.5, 0.1667, 0.4904], ["Si", 0.6667, 0.5, 0.4904], ["Si", 0.8333, 0.8333, 0.4904], ["Si", 0.6667, 1.0, 0.4904], ["Si", 0.8333, 0.3333, 0.4904], ["Si", 0.0, 0.6667, 0.4904], ["Si", 0.0, 0.1667, 0.4904], ["C", 0.1667, 0.6667, 0.4766], ["C", 0.3333, 0.0, 0.4766], ["C", 0.1667, 0.1667, 0.4766], ["C", 0.3333, 0.5, 0.4766], ["C", 0.5, 0.8333, 0.4766], ["C", 0.5, 0.3333, 0.4766], ["C", 0.6667, 0.6667, 0.4766], ["C", 0.8333, 0.0, 0.4766], ["C", 0.6667, 0.1667, 0.4766], ["C", 0.8333, 0.5, 0.4766], ["C", 0.0, 0.8333, 0.4766], ["C", 0.0, 0.3333, 0.4766], ["Si", 0.1667, 0.6667, 0.4352], ["Si", 0.3333, 0.0, 0.4352], ["Si", 0.1667, 0.1667, 0.4352], ["Si", 0.3333, 0.5, 0.4352], ["Si", 0.5, 0.8333, 0.4352], ["Si", 0.5, 0.3333, 0.4352], ["Si", 0.6667, 0.6667, 0.4352], ["Si", 0.8333, 0.0, 0.4352], ["Si", 0.6667, 0.1667, 0.4352], ["Si", 0.8333, 0.5, 0.4352], ["Si", 0.0, 0.8333, 0.4352], ["Si", 0.0, 0.3333, 0.4352], ["C", 1.0, 0.5, 0.4215], ["C", 0.1667, 0.8333, 0.4215], ["C", 0.0, 0.0, 0.4215], ["C", 0.1667, 0.3333, 0.4215], ["C", 0.3333, 0.6667, 0.4215], ["C", 0.3333, 0.1667, 0.4215], ["C", 0.5, 0.5, 0.4215], ["C", 0.6667, 0.8333, 0.4215], ["C", 0.5, 1.0, 0.4215], ["C", 0.6667, 0.3333, 0.4215], ["C", 0.8333, 0.6667, 0.4215], ["C", 0.8333, 0.1667, 0.4215], ["Si", 1.0, 0.5, 0.38], ["Si", 0.1667, 0.8333, 0.38], ["Si", 0.0, 0.0, 0.38], ["Si", 0.1667, 0.3333, 0.38], ["Si", 0.3333, 0.6667, 0.38], ["Si", 0.3333, 0.1667, 0.38], ["Si", 0.5, 0.5, 0.38], ["Si", 0.6667, 0.8333, 0.38], ["Si", 0.5, 1.0, 0.38], ["Si", 0.6667, 0.3333, 0.38], ["Si", 0.8333, 0.6667, 0.38], ["Si", 0.8333, 0.1667, 0.38], ["C", 0.1667, 0.6667, 0.3662], ["C", 0.3333, 0.0, 0.3662], ["C", 0.1667, 0.1667, 0.3662], ["C", 0.3333, 0.5, 0.3662], ["C", 0.5, 0.8333, 0.3662], ["C", 0.5, 0.3333, 0.3662], ["C", 0.6667, 0.6667, 0.3662], ["C", 0.8333, 0.0, 0.3662], ["C", 0.6667, 0.1667, 0.3662], ["C", 0.8333, 0.5, 0.3662], ["C", 0.0, 0.8333, 0.3662], ["C", 0.0, 0.3333, 0.3662], ["H", 0.1667, 0.6667, 0.3427], ["H", 0.3333, 0.0, 0.3427], ["H", 0.1667, 0.1667, 0.3427], ["H", 0.3333, 0.5, 0.3427], ["H", 0.5, 0.8333, 0.3427], ["H", 0.5, 0.3333, 0.3427], ["H", 0.6667, 0.6667, 0.3427], ["H", 0.8333, 0.0, 0.3427], ["H", 0.6667, 0.1667, 0.3427], ["H", 0.8333, 0.5, 0.3427], ["H", 0.0, 0.8333, 0.3427], ["H", 0.0, 0.3333, 0.3427], ["Si", 0.9993, 0.5013, 0.9994], ["Si", 0.1698, 0.8365, 0.0006], ["Si", 0.9986, 0.9982, 0.9999], ["Si", 0.1674, 0.3327, 0.996], ["Si", 0.3324, 0.6661, 0.9996], ["Si", 0.3371, 0.1682, 0.9991], ["Si", 0.5012, 0.5036, 0.9996], ["Si", 0.6669, 0.8336, 0.0008], ["Si", 0.5051, 0.0015, 0.9975], ["Si", 0.6683, 0.3361, 0.0016], ["Si", 0.8321, 0.6652, 0.0025], ["Si", 0.8351, 0.1676, 0.0013], ["C", 0.1664, 0.6672, 0.0136], ["C", 0.3368, 0.0014, 0.0131], ["C", 0.1677, 0.167, 0.0118], ["C", 0.3312, 0.4981, 0.0127], ["C", 0.4997, 0.8336, 0.0133], ["C", 0.5015, 0.3364, 0.0137], ["C", 0.6679, 0.6678, 0.0148], ["C", 0.834, 0.0004, 0.0146], ["C", 0.6683, 0.1687, 0.0138], ["C", 0.8343, 0.5004, 0.0144], ["C", 0.0009, 0.8332, 0.0137], ["C", 0.0034, 0.3361, 0.0125], ["Si", 0.1668, 0.6665, 0.0551], ["Si", 0.3344, 0.0001, 0.0547], ["Si", 0.1669, 0.1672, 0.0543], ["Si", 0.3321, 0.4988, 0.0545], ["Si", 0.4997, 0.8336, 0.0548], ["Si", 0.5, 0.3339, 0.055], ["Si", 0.6665, 0.6668, 0.0556], ["Si", 0.8333, 0.9998, 0.0554], ["Si", 0.6664, 0.1665, 0.0551], ["Si", 0.8334, 0.4997, 0.0557], ["Si", 0.0003, 0.8337, 0.0554], ["Si", 0.0016, 0.3343, 0.0546], ["C", 0.1667, 0.5, 0.0689], ["C", 0.3333, 0.8333, 0.0689], ["C", 0.1667, 1.0, 0.0689], ["C", 0.3333, 0.3333, 0.0689], ["C", 0.5, 0.6667, 0.0689], ["C", 0.5, 0.1667, 0.0689], ["C", 0.6667, 0.5, 0.0689], ["C", 0.8333, 0.8333, 0.0689], ["C", 0.6667, 1.0, 0.0689], ["C", 0.8333, 0.3333, 0.0689], ["C", 0.0, 0.6667, 0.0689], ["C", 0.0, 0.1667, 0.0689], ["Si", 0.1667, 0.5, 0.1104], ["Si", 0.3333, 0.8333, 0.1104], ["Si", 0.1667, 1.0, 0.1104], ["Si", 0.3333, 0.3333, 0.1104], ["Si", 0.5, 0.6667, 0.1104], ["Si", 0.5, 0.1667, 0.1104], ["Si", 0.6667, 0.5, 0.1104], ["Si", 0.8333, 0.8333, 0.1104], ["Si", 0.6667, 1.0, 0.1104], ["Si", 0.8333, 0.3333, 0.1104], ["Si", 0.0, 0.6667, 0.1104], ["Si", 0.0, 0.1667, 0.1104], ["C", 0.1667, 0.6667, 0.1242], ["C", 0.3333, 0.0, 0.1242], ["C", 0.1667, 0.1667, 0.1242], ["C", 0.3333, 0.5, 0.1242], ["C", 0.5, 0.8333, 0.1242], ["C", 0.5, 0.3333, 0.1242], ["C", 0.6667, 0.6667, 0.1242], ["C", 0.8333, 0.0, 0.1242], ["C", 0.6667, 0.1667, 0.1242], ["C", 0.8333, 0.5, 0.1242], ["C", 0.0, 0.8333, 0.1242], ["C", 0.0, 0.3333, 0.1242], ["Si", 0.1667, 0.6667, 0.1656], ["Si", 0.3333, 0.0, 0.1656], ["Si", 0.1667, 0.1667, 0.1656], ["Si", 0.3333, 0.5, 0.1656], ["Si", 0.5, 0.8333, 0.1656], ["Si", 0.5, 0.3333, 0.1656], ["Si", 0.6667, 0.6667, 0.1656], ["Si", 0.8333, 0.0, 0.1656], ["Si", 0.6667, 0.1667, 0.1656], ["Si", 0.8333, 0.5, 0.1656], ["Si", 0.0, 0.8333, 0.1656], ["Si", 0.0, 0.3333, 0.1656], ["C", 1.0, 0.5, 0.1793], ["C", 0.1667, 0.8333, 0.1793], ["C", 0.0, 0.0, 0.1793], ["C", 0.1667, 0.3333, 0.1793], ["C", 0.3333, 0.6667, 0.1793], ["C", 0.3333, 0.1667, 0.1793], ["C", 0.5, 0.5, 0.1793], ["C", 0.6667, 0.8333, 0.1793], ["C", 0.5, 1.0, 0.1793], ["C", 0.6667, 0.3333, 0.1793], ["C", 0.8333, 0.6667, 0.1793], ["C", 0.8333, 0.1667, 0.1793], ["Si", 1.0, 0.5, 0.2208], ["Si", 0.1667, 0.8333, 0.2208], ["Si", 0.0, 0.0, 0.2208], ["Si", 0.1667, 0.3333, 0.2208], ["Si", 0.3333, 0.6667, 0.2208], ["Si", 0.3333, 0.1667, 0.2208], ["Si", 0.5, 0.5, 0.2208], ["Si", 0.6667, 0.8333, 0.2208], ["Si", 0.5, 1.0, 0.2208], ["Si", 0.6667, 0.3333, 0.2208], ["Si", 0.8333, 0.6667, 0.2208], ["Si", 0.8333, 0.1667, 0.2208], ["C", 0.1667, 0.6667, 0.2346], ["C", 0.3333, 0.0, 0.2346], ["C", 0.1667, 0.1667, 0.2346], ["C", 0.3333, 0.5, 0.2346], ["C", 0.5, 0.8333, 0.2346], ["C", 0.5, 0.3333, 0.2346], ["C", 0.6667, 0.6667, 0.2346], ["C", 0.8333, 0.0, 0.2346], ["C", 0.6667, 0.1667, 0.2346], ["C", 0.8333, 0.5, 0.2346], ["C", 0.0, 0.8333, 0.2346], ["C", 0.0, 0.3333, 0.2346], ["H", 0.1667, 0.6667, 0.2581], ["H", 0.3333, 0.0, 0.2581], ["H", 0.1667, 0.1667, 0.2581], ["H", 0.3333, 0.5, 0.2581], ["H", 0.5, 0.8333, 0.2581], ["H", 0.5, 0.3333, 0.2581], ["H", 0.6667, 0.6667, 0.2581], ["H", 0.8333, 0.0, 0.2581], ["H", 0.6667, 0.1667, 0.2581], ["H", 0.8333, 0.5, 0.2581], ["H", 0.0, 0.8333, 0.2581], ["H", 0.0, 0.3333, 0.2581], ["O", 0.0131, 0.0789, 0.7385], ["O", 0.6484, 0.865, 0.7403], ["O", 0.0214, 0.6562, 0.6824], ["Al", 0.5307, 0.6866, 0.7271], ["N", 0.6147, 0.6297, 0.8629], ["N", 0.1537, 0.1255, 0.8348], ["Ta", 0.4966, 0.3282, 0.6651], ["Al", 0.8195, 0.5044, 0.9459], ["N", 0.68, 0.4431, 0.6907], ["Ta", 0.234, 0.3778, 0.9123], ["Ta", 0.7212, 0.7568, 0.6676], ["N", 0.9767, 0.9809, 0.9616], ["Al", 0.9916, 0.6748, 0.7202], ["Al", 0.1802, 0.6727, 0.6613], ["N", 0.2766, 0.0087, 0.8793], ["O", 0.5019, 0.5444, 0.7511], ["O", 0.9713, 0.3618, 0.7929], ["Al", 0.8184, 0.8079, 0.9486], ["Ta", 0.4595, 0.4383, 0.8455], ["Ta", 0.9849, 0.5101, 0.8824], ["N", 0.3365, 0.165, 0.6386], ["O", 0.8637, 0.0761, 0.8539], ["O", 0.409, 0.7277, 0.8598], ["Al", 0.4915, 0.666, 0.9456], ["O", 0.9166, 0.0587, 0.7945], ["Al", 0.047, 0.4163, 0.7073], ["O", 0.1275, 0.691, 0.9045], ["N", 0.1489, 0.3914, 0.7381], ["O", 0.6608, 0.8215, 0.636], ["O", 0.1692, 0.8291, 0.9641], ["O", 0.1526, 0.7739, 0.7417], ["Ta", 0.1659, 0.6732, 0.9439], ["O", 0.3369, 0.3542, 0.6868], ["Al", 0.7625, 0.3694, 0.7185], ["O", 0.5371, 0.231, 0.913], ["O", 0.4318, 0.1566, 0.7946], ["O", 0.839, 0.5421, 0.9078], ["O", 0.4501, 0.1401, 0.6875], ["O", 0.8848, 0.7554, 0.718], ["O", 0.2642, 0.8324, 0.8079], ["O", 0.6453, 0.0743, 0.7843], ["O", 0.4942, 0.9939, 0.6372], ["O", 0.0025, 0.5208, 0.6366], ["O", 0.8437, 0.1612, 0.9656], ["O", 0.1889, 0.5334, 0.6832], ["Ta", 0.6484, 0.0387, 0.7451], ["Ta", 0.3245, 0.4885, 0.7692], ["Al", 0.4504, 0.1428, 0.7272], ["N", 0.0236, 0.9881, 0.6376], ["O", 0.3034, 0.3907, 0.8709], ["N", 0.6652, 0.8261, 0.9628], ["Ta", 0.4802, 0.1442, 0.8769], ["O", 0.8048, 0.7712, 0.9119], ["Al", 0.3066, 0.4837, 0.6615], ["O", 0.8482, 0.1817, 0.7381], ["N", 0.5281, 0.0222, 0.9601], ["O", 0.5052, 0.5247, 0.9646], ["O", 0.9398, 0.4959, 0.7303], ["O", 0.3611, 0.175, 0.9641], ["O", 0.316, 0.6498, 0.6376], ["N", 0.3103, 0.5957, 0.8002], ["Al", 0.3111, 0.7913, 0.7249], ["Ta", 0.2761, 0.69, 0.83], ["O", 0.1824, 0.3517, 0.6368], ["O", 0.6742, 0.3466, 0.9641], ["Ta", 0.9822, 0.1371, 0.9405], ["O", 0.6426, 0.0445, 0.6939], ["N", 0.1053, 0.1663, 0.9045], ["O", 0.4768, 0.4765, 0.6383], ["O", 0.119, 0.457, 0.9064], ["Al", 0.6102, 0.224, 0.7844], ["O", 0.129, 0.0269, 0.6963], ["Ta", 0.9881, 0.2196, 0.7702], ["O", 0.5397, 0.8123, 0.9154], ["Ta", 0.1223, 0.0391, 0.8728], ["N", 0.8318, 0.1514, 0.6389], ["N", 0.1947, 0.2663, 0.7734], ["O", 0.8635, 0.5585, 0.8531], ["Ta", 0.8076, 0.6859, 0.8758], ["N", 0.1526, 0.3133, 0.9566], ["O", 0.1751, 0.8277, 0.6372], ["Al", 0.9409, 0.0153, 0.8302], ["N", 0.5144, 0.3044, 0.8528], ["O", 0.1344, 0.9709, 0.7819], ["O", 0.0419, 0.2435, 0.6918], ["O", 0.403, 0.4014, 0.8056], ["N", 0.655, 0.3458, 0.638], ["Ta", 0.1905, 0.2399, 0.7219], ["N", 0.9431, 0.8657, 0.8569], ["Al", 0.6391, 0.9625, 0.9396], ["Ta", 0.9208, 0.4909, 0.8136], ["O", 0.7957, 0.067, 0.9156], ["O", 0.5983, 0.0646, 0.8707], ["O", 0.3302, 0.1961, 0.7367], ["O", 0.3611, 0.6701, 0.7379], ["O", 0.8624, 0.3142, 0.8819], ["Al", 0.4802, 0.993, 0.6743], ["N", 0.9901, 0.5196, 0.9611], ["O", 0.4361, 0.9707, 0.7361], ["O", 0.8355, 0.9451, 0.6873], ["O", 0.4264, 0.5507, 0.9133], ["N", 0.0837, 0.5434, 0.8442], ["Ta", 0.8421, 0.1405, 0.6778], ["N", 0.6293, 0.2417, 0.7432], ["O", 0.9804, 0.6497, 0.7903], ["N", 0.8081, 0.6578, 0.6408], ["O", 0.8246, 0.6578, 0.9652], ["N", 0.3261, 0.6629, 0.9613], ["N", 0.5513, 0.6619, 0.6878], ["Al", 0.7804, 0.1235, 0.879], ["Ta", 0.1752, 0.9995, 0.6571], ["Al", 0.1408, 0.812, 0.7805], ["O", 0.7267, 0.3689, 0.8062], ["Al", 0.5122, 0.1784, 0.9489], ["O", 0.8611, 0.3353, 0.6881], ["Ta", 0.8258, 0.5044, 0.6599], ["Al", 0.5089, 0.6975, 0.8857], ["O", 0.3202, 0.8294, 0.6861], ["Ta", 0.2572, 0.154, 0.7977], ["Al", 0.9548, 0.9375, 0.7141]]}, "definitions": "The barrier for holes is the channel's valence edge less the insulator's, and that for electrons is the insulator's conduction edge less the channel's. By our own rule, the glass's valence edge passes over one filled level for every 20 anions, which in oxides usually puts it 0.2 to 0.7 eV under the highest, and with nitrogen can put it further. Its conduction edge passes over up to as many empty levels that are spread over fewer than ten atoms.", "run_times": ["r²SCAN and HSE06 on the channel's crystal (8 atoms): 8 s on 16 vCPUs (Intel Xeon).", "melt, quench and vibrations of the glass with PET-MAD, 6 runs (115 atoms): 1,092 to 2,468 s each on 4 vCPUs (AMD EPYC, Intel Xeon).", "r²SCAN relaxation of the glass in the DFT code, 6 runs (115 atoms): 115 to 683 s each on 16 vCPUs (AMD EPYC).", "levels of the glass in the DFT code, once with HSE06 and twice with dielectric-dependent PBE0, 6 runs (115 atoms): 207 to 1,092 s each on 16 vCPUs (AMD EPYC).", "melt and quench of the insulator on the channel with PET-MAD, 10 runs (288 atoms): 711 to 1,909 s each on 16 vCPUs (AMD EPYC, Intel Xeon).", "r²SCAN relaxation of the stack in the DFT code, 10 runs (384 atoms): 188 to 749 s each on 16 vCPUs (AMD EPYC, Intel Xeon)."]}